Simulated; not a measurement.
{"material": "amorphous Y₀.₈Al₀.₂O₁.₅ on GaAs", "family": "amorphous insulators on silicon, germanium and other cubic channels", "design": {"channel": "GaAs", "host": "Y", "guest": "Al", "share": 0.2, "nitrogen": 0}, "what": "one periodic stack of amorphous Y₀.₈Al₀.₂O₁.₅ and GaAs(001), with two interfaces", "formula": "Al10Ga48Y40As40O87", "method": "A stack is periodic, with two abrupt interfaces on GaAs(001), and has no native oxide, interlayer, hydrogen or fixed charge. Both of the channel's faces end in Ga. The insulator has just enough extra anions to take the electrons of the faces' cut bonds. The insulator was melted and quenched between the faces by the learned potential PET-MAD, with every mass set to 25 u, under restraints that keep the channel whole, its back bonds free of anions, the anions apart and the film unpolarised. Then r²SCAN relaxed it for up to about eight steps at one k-point, with the channel's inner planes held, and lined up the two sides by the potentials at their atoms. The insulator's edges are medians over 6 cells of the glass alone, which PET-MAD quenched and r²SCAN relaxed. They are from PBE0 with 1/ε∞ of exact exchange, in one snapshot of PET-MAD's zero-point and 300 K vibrations. The channel's edges are HSE06's at r²SCAN's lattice, with the valence edge raised as spin–orbit coupling raises r²SCAN's. The code is our DFT code, but for the channel's lattice and spin–orbit shift and the glass's ε∞, which are VASP's.", "check_against_measurements": {"summary": "This method failed its check, against internal photoemission from one group on 12 channels and photoemission from seven groups on silicon. Between channels, a change in the insulator's conduction edge over the channel's valence edge was 0.68 eV off (root mean square), where 0.5 was allowed and predicting no change gives 0.70. A change of insulator was 0.69 eV off for electrons, against 0.64, and 0.87 for holes, against 0.92. Without silica, both were about twice as far off as predicting no change. Against internal photoemission, the conduction edges of insulators other than silica lay 0.5 eV too low on silicon, on average, and 0.5 eV too high on germanium. Barriers for holes were 0.7 eV too high on average, and Al₂O₃'s and HfO₂'s on silicon 0.9 to 2.3 eV too high. Nine of the alloy channels weren't compared, SiGe among them. The channel's gap, which the barrier for electrons subtracts, is unchecked, as are the density, the permittivity and the bonds.", "properties": {}}, "caveats": ["The potential feels no long-range field, and it sets where the ions near the interface end up, and so the interface's dipole. Melting eight pairs again in r²SCAN moved their mean barriers by up to 0.7 eV, and the standard errors leave that out.", "A stack has a gap if r²SCAN gives it over 0.3 eV at its one k-point. The others are averaged in, and the mean is unsound if they are the majority.", "By our own rule, a cell is partly crystallised if its cations' strongest Bragg peak is over half a perfect crystal's. Glassy ones have 0.15 to 0.4 of it, and some lie between.", "The hybrid's gaps of these glasses can miss those of real films by about 2 eV either way. Silica's is 9.9 eV against a measured 8.9 (Afanas'ev and Stesmans, 2000)."], "this_stack": {"electron_barrier_ev": 1.88, "hole_barrier_ev": 2.988, "r2scan_gap_at_one_k_point_ev": 1.77}, "mean_of_all_stacks": {"electron_barrier_ev": 2.0, "hole_barrier_ev": 2.864, "percent_with_a_gap": 100.0}, "partly_crystallised": false, "strongest_bragg_peak_of_the_cations": 0.267, "mean_atom_of_the_channel_faces": {"bonds_to_insulator_anions": 2.0, "bonds_to_insulator_cations": 0.0, "bonds_along_the_face": 0.0, "share_with_under_four_bonds": 0.0}, "largest_force_left_ev_angstrom": 0.245, "quench_ps": 13.8, "structure_from_learned_potential": {"lattice_angstrom": [[11.336, 0.0, 0.0], [0.0, 11.336, 0.0], [0.0, 0.0, 31.831]], "sites_fractional": [["Ga", 0.0116, 0.0481, 0.4451], ["Ga", 0.2157, 0.2637, 0.4505], ["Ga", 0.0012, 0.522, 0.4504], ["Ga", 0.2264, 0.729, 0.4414], ["Ga", 0.5322, 0.0059, 0.4408], ["Ga", 0.7196, 0.2294, 0.4507], ["Ga", 0.5149, 0.5376, 0.4524], ["Ga", 0.7523, 0.7157, 0.4516], ["As", 0.1132, 0.3848, 0.4014], ["As", 0.3735, 0.1298, 0.4063], ["As", 0.1132, 0.8805, 0.4024], ["As", 0.3791, 0.6296, 0.4012], ["As", 0.6114, 0.3756, 0.4077], ["As", 0.8677, 0.1406, 0.4009], ["As", 0.6417, 0.8623, 0.4024], ["As", 0.8742, 0.62, 0.3994], ["Ga", 0.9996, 0.2555, 0.3555], ["Ga", 0.2526, 0.0029, 0.3587], ["Ga", 0.9966, 0.7501, 0.3561], ["Ga", 0.2508, 0.4987, 0.3571], ["Ga", 0.4962, 0.2485, 0.3584], ["Ga", 0.7539, 0.9984, 0.357], ["Ga", 0.5042, 0.7549, 0.3561], ["Ga", 0.7456, 0.4936, 0.3581], ["As", 0.125, 0.125, 0.3116], ["As", 0.375, 0.375, 0.3116], ["As", 0.125, 0.625, 0.3116], ["As", 0.375, 0.875, 0.3116], ["As", 0.625, 0.125, 0.3116], ["As", 0.875, 0.375, 0.3116], ["As", 0.625, 0.625, 0.3116], ["As", 0.875, 0.875, 0.3116], ["Ga", 0.0, 0.0, 0.2671], ["Ga", 0.25, 0.25, 0.2671], ["Ga", 0.0, 0.5, 0.2671], ["Ga", 0.25, 0.75, 0.2671], ["Ga", 0.5, 0.0, 0.2671], ["Ga", 0.75, 0.25, 0.2671], ["Ga", 0.5, 0.5, 0.2671], ["Ga", 0.75, 0.75, 0.2671], ["As", 0.125, 0.375, 0.2226], ["As", 0.375, 0.125, 0.2226], ["As", 0.125, 0.875, 0.2226], ["As", 0.375, 0.625, 0.2226], ["As", 0.625, 0.375, 0.2226], ["As", 0.875, 0.125, 0.2226], ["As", 0.625, 0.875, 0.2226], ["As", 0.875, 0.625, 0.2226], ["Ga", 0.0, 0.25, 0.1781], ["Ga", 0.25, 0.0, 0.1781], ["Ga", 0.0, 0.75, 0.1781], ["Ga", 0.25, 0.5, 0.1781], ["Ga", 0.5, 0.25, 0.1781], ["Ga", 0.75, 0.0, 0.1781], ["Ga", 0.5, 0.75, 0.1781], ["Ga", 0.75, 0.5, 0.1781], ["As", 0.125, 0.125, 0.1336], ["As", 0.375, 0.375, 0.1336], ["As", 0.125, 0.625, 0.1336], ["As", 0.375, 0.875, 0.1336], ["As", 0.625, 0.125, 0.1336], ["As", 0.875, 0.375, 0.1336], ["As", 0.625, 0.625, 0.1336], ["As", 0.875, 0.875, 0.1336], ["Ga", 0.0022, 0.9992, 0.0857], ["Ga", 0.2599, 0.2461, 0.0868], ["Ga", 0.001, 0.4965, 0.0888], ["Ga", 0.2462, 0.7579, 0.088], ["Ga", 0.5001, 0.0003, 0.0893], ["Ga", 0.7557, 0.2492, 0.0875], ["Ga", 0.4961, 0.5016, 0.0909], ["Ga", 0.7521, 0.7508, 0.0886], ["As", 0.1399, 0.3831, 0.0437], ["As", 0.3841, 0.1172, 0.0403], ["As", 0.1235, 0.8759, 0.0362], ["As", 0.3783, 0.6345, 0.048], ["As", 0.6226, 0.3796, 0.046], ["As", 0.8873, 0.1295, 0.0372], ["As", 0.6256, 0.8794, 0.045], ["As", 0.8733, 0.6189, 0.0438], ["Ga", 0.0586, 0.2408, 0.9961], ["Ga", 0.2457, 0.0105, 0.9897], ["Ga", 0.0095, 0.7193, 0.9966], ["Ga", 0.2495, 0.5279, 0.0004], ["Ga", 0.5272, 0.2379, 0.9987], ["Ga", 0.7333, 0.0105, 0.9981], ["Ga", 0.5044, 0.7492, 0.001], ["Ga", 0.7101, 0.5359, 0.0012], ["O", 0.6756, 0.2154, 0.693], ["O", 0.7948, 0.2207, 0.6231], ["O", 0.1385, 0.9546, 0.5424], ["O", 0.59, 0.4162, 0.5638], ["Y", 0.0609, 0.3632, 0.8895], ["O", 0.2361, 0.1107, 0.6035], ["Y", 0.1768, 0.5246, 0.5367], ["O", 0.6224, 0.6557, 0.9743], ["O", 0.5492, 0.939, 0.7267], ["O", 0.1353, 0.6315, 0.9723], ["Al", 0.2937, 0.4803, 0.8469], ["O", 0.8582, 0.1758, 0.7408], ["O", 0.2095, 0.2378, 0.8798], ["O", 0.3986, 0.1561, 0.5176], ["Y", 0.7882, 0.5433, 0.8364], ["Y", 0.0181, 0.8131, 0.5009], ["Y", 0.4912, 0.4987, 0.7051], ["O", 0.1674, 0.7747, 0.8756], ["Y", 0.5199, 0.2866, 0.8118], ["O", 0.7065, 0.0362, 0.5693], ["O", 0.915, 0.7272, 0.9496], ["O", 0.1802, 0.1567, 0.9743], ["Al", 0.0631, 0.3318, 0.7028], ["O", 0.2975, 0.878, 0.7306], ["O", 0.9794, 0.2449, 0.8394], ["Y", 0.4178, 0.3446, 0.5243], ["O", 0.5854, 0.8789, 0.64], ["Y", 0.3416, 0.1817, 0.9213], ["O", 0.7867, 0.0628, 0.8398], ["O", 0.9431, 0.4823, 0.5013], ["O", 0.6419, 0.5873, 0.8752], ["O", 0.4761, 0.1135, 0.6108], ["Al", 0.8266, 0.2166, 0.8433], ["O", 0.9271, 0.7031, 0.7108], ["O", 0.3026, 0.9074, 0.6467], ["O", 0.5388, 0.6722, 0.7377], ["O", 0.6566, 0.5957, 0.4744], ["Y", 0.4221, 0.0036, 0.7723], ["O", 0.3572, 0.523, 0.9568], ["O", 0.9356, 0.501, 0.8754], ["O", 0.4304, 0.544, 0.5027], ["Y", 0.4336, 0.8962, 0.8935], ["Y", 0.9805, 0.3246, 0.6108], ["O", 0.851, 0.5294, 0.7667], ["O", 0.6954, 0.4873, 0.6951], ["Y", 0.7314, 0.7492, 0.9213], ["O", 0.3077, 0.6607, 0.5691], ["O", 0.0589, 0.7035, 0.5538], ["O", 0.1054, 0.6716, 0.7679], ["O", 0.5451, 0.6465, 0.6488], ["Al", 0.0996, 0.0582, 0.5828], ["Y", 0.6525, 0.0584, 0.6344], ["Y", 0.9939, 0.0353, 0.7519], ["O", 0.9855, 0.315, 0.9514], ["O", 0.4844, 0.4006, 0.6449], ["O", 0.246, 0.3665, 0.4934], ["O", 0.4758, 0.9217, 0.4876], ["Y", 0.9467, 0.6224, 0.6005], ["Y", 0.5212, 0.4861, 0.9195], ["O", 0.1213, 0.2275, 0.7411], ["O", 0.3338, 0.5966, 0.8095], ["O", 0.8454, 0.7525, 0.4948], ["O", 0.0665, 0.4766, 0.724], ["Y", 0.3205, 0.282, 0.6349], ["Y", 0.4614, 0.7943, 0.6913], ["Al", 0.6373, 0.7465, 0.6171], ["Y", 0.186, 0.8073, 0.5904], ["Al", 0.829, 0.1878, 0.6803], ["O", 0.1902, 0.5227, 0.8866], ["O", 0.4182, 0.801, 0.9573], ["O", 0.4755, 0.3013, 0.9494], ["Al", 0.3581, 0.0131, 0.6081], ["O", 0.2606, 0.8082, 0.4904], ["O", 0.709, 0.4516, 0.9515], ["O", 0.3251, 0.3675, 0.7161], ["O", 0.0694, 0.4782, 0.5884], ["O", 0.6567, 0.1478, 0.975], ["Al", 0.2405, 0.9799, 0.692], ["O", 0.4316, 0.6868, 0.884], ["O", 0.9185, 0.3186, 0.682], ["O", 0.2078, 0.3933, 0.8115], ["O", 0.3794, 0.9249, 0.5629], ["O", 0.3942, 0.865, 0.8215], ["O", 0.8395, 0.9237, 0.7627], ["Al", 0.9802, 0.5923, 0.745], ["Y", 0.4612, 0.5458, 0.5944], ["Y", 0.2394, 0.5085, 0.7566], ["O", 0.7742, 0.2296, 0.8964], ["O", 0.3232, 0.4011, 0.5784], ["O", 0.8619, 0.7346, 0.8647], ["Y", 0.7593, 0.465, 0.5247], ["O", 0.3096, 0.1166, 0.6972], ["Y", 0.1573, 0.7388, 0.7024], ["O", 0.1453, 0.1227, 0.4671], ["O", 0.7423, 0.9355, 0.9471], ["O", 0.5611, 0.4007, 0.7619], ["O", 0.3132, 0.6296, 0.7032], ["Y", 0.2054, 0.8123, 0.8118], ["O", 0.5734, 0.1147, 0.7881], ["O", 0.7949, 0.743, 0.6251], ["O", 0.0056, 0.174, 0.5689], ["O", 0.3403, 0.1854, 0.7828], ["O", 0.9347, 0.9972, 0.4925], ["O", 0.0754, 0.7253, 0.641], ["O", 0.5724, 0.7058, 0.5685], ["Y", 0.6812, 0.3814, 0.6321], ["Y", 0.6719, 0.0615, 0.8985], ["Y", 0.7958, 0.2895, 0.9571], ["O", 0.1297, 0.9969, 0.7992], ["Y", 0.286, 0.678, 0.9248], ["O", 0.1144, 0.6337, 0.4689], ["Y", 0.0177, 0.6626, 0.8958], ["O", 0.7015, 0.7032, 0.7982], ["O", 0.0888, 0.9416, 0.7005], ["O", 0.7357, 0.326, 0.8169], ["Y", 0.925, 0.8675, 0.659], ["Y", 0.7804, 0.8666, 0.8251], ["O", 0.4302, 0.409, 0.8615], ["O", 0.8254, 0.464, 0.5924], ["Y", 0.4332, 0.7478, 0.5232], ["O", 0.8199, 0.0273, 0.6763], ["Al", 0.2809, 0.2288, 0.7336], ["Y", 0.1607, 0.1972, 0.817], ["Y", 0.8473, 0.1187, 0.5353], ["Y", 0.7307, 0.6614, 0.7309], ["Y", 0.5098, 0.6823, 0.822], ["Y", 0.281, 0.0041, 0.5005], ["O", 0.0322, 0.9501, 0.6133], ["O", 0.7744, 0.2785, 0.5032], ["O", 0.1378, 0.3076, 0.6552], ["O", 0.6318, 0.1043, 0.4734], ["O", 0.4851, 0.0871, 0.8859], ["Y", 0.5397, 0.0439, 0.537], ["O", 0.3069, 0.9945, 0.9363], ["Y", 0.6993, 0.0515, 0.743], ["Y", 0.7493, 0.3568, 0.7447], ["O", 0.6317, 0.8694, 0.8746]]}, "structure_after_r2scan": {"lattice_angstrom": [[11.336, 0.0, 0.0], [0.0, 11.336, 0.0], [0.0, 0.0, 31.831]], "sites_fractional": [["Ga", 0.0092, 0.0382, 0.4445], ["Ga", 0.214, 0.2537, 0.4496], ["Ga", 0.9971, 0.5152, 0.449], ["Ga", 0.2223, 0.7228, 0.4413], ["Ga", 0.5256, 0.0004, 0.4415], ["Ga", 0.7154, 0.2211, 0.4512], ["Ga", 0.5107, 0.5315, 0.4519], ["Ga", 0.747, 0.7108, 0.4524], ["As", 0.1121, 0.3799, 0.4012], ["As", 0.3721, 0.1273, 0.4062], ["As", 0.1124, 0.8759, 0.4017], ["As", 0.3773, 0.6271, 0.401], ["As", 0.6101, 0.3706, 0.408], ["As", 0.8661, 0.1367, 0.4012], ["As", 0.6389, 0.8599, 0.4029], ["As", 0.8709, 0.6189, 0.3992], ["Ga", 0.9973, 0.2528, 0.3556], ["Ga", 0.2508, 0.0008, 0.3586], ["Ga", 0.9945, 0.7477, 0.3559], ["Ga", 0.2489, 0.4965, 0.3572], ["Ga", 0.4948, 0.2464, 0.3582], ["Ga", 0.7519, 0.9964, 0.3573], ["Ga", 0.5025, 0.7534, 0.3563], ["Ga", 0.7437, 0.4919, 0.3581], ["As", 0.125, 0.125, 0.3116], ["As", 0.375, 0.375, 0.3116], ["As", 0.125, 0.625, 0.3116], ["As", 0.375, 0.875, 0.3116], ["As", 0.625, 0.125, 0.3116], ["As", 0.875, 0.375, 0.3116], ["As", 0.625, 0.625, 0.3116], ["As", 0.875, 0.875, 0.3116], ["Ga", 0.0, 0.0, 0.2671], ["Ga", 0.25, 0.25, 0.2671], ["Ga", 0.0, 0.5, 0.2671], ["Ga", 0.25, 0.75, 0.2671], ["Ga", 0.5, 0.0, 0.2671], ["Ga", 0.75, 0.25, 0.2671], ["Ga", 0.5, 0.5, 0.2671], ["Ga", 0.75, 0.75, 0.2671], ["As", 0.125, 0.375, 0.2226], ["As", 0.375, 0.125, 0.2226], ["As", 0.125, 0.875, 0.2226], ["As", 0.375, 0.625, 0.2226], ["As", 0.625, 0.375, 0.2226], ["As", 0.875, 0.125, 0.2226], ["As", 0.625, 0.875, 0.2226], ["As", 0.875, 0.625, 0.2226], ["Ga", 0.0, 0.25, 0.1781], ["Ga", 0.25, 0.0, 0.1781], ["Ga", 0.0, 0.75, 0.1781], ["Ga", 0.25, 0.5, 0.1781], ["Ga", 0.5, 0.25, 0.1781], ["Ga", 0.75, 0.0, 0.1781], ["Ga", 0.5, 0.75, 0.1781], ["Ga", 0.75, 0.5, 0.1781], ["As", 0.125, 0.125, 0.1336], ["As", 0.375, 0.375, 0.1336], ["As", 0.125, 0.625, 0.1336], ["As", 0.375, 0.875, 0.1336], ["As", 0.625, 0.125, 0.1336], ["As", 0.875, 0.375, 0.1336], ["As", 0.625, 0.625, 0.1336], ["As", 0.875, 0.875, 0.1336], ["Ga", 0.0049, 0.9958, 0.0864], ["Ga", 0.2566, 0.248, 0.0871], ["Ga", 0.0004, 0.4966, 0.0883], ["Ga", 0.2471, 0.7569, 0.0878], ["Ga", 0.4987, 0.0015, 0.0893], ["Ga", 0.7557, 0.2501, 0.0877], ["Ga", 0.4983, 0.5004, 0.0905], ["Ga", 0.7508, 0.7512, 0.0879], ["As", 0.1355, 0.3796, 0.0433], ["As", 0.3806, 0.1202, 0.0408], ["As", 0.1297, 0.8767, 0.0361], ["As", 0.3783, 0.6308, 0.0479], ["As", 0.6247, 0.3798, 0.0442], ["As", 0.8875, 0.1288, 0.0409], ["As", 0.6211, 0.8796, 0.0446], ["As", 0.8733, 0.6191, 0.043], ["Ga", 0.0456, 0.235, 0.9971], ["Ga", 0.2474, 0.0184, 0.9882], ["Ga", 0.0213, 0.7165, 0.9982], ["Ga", 0.2512, 0.52, 0.0008], ["Ga", 0.525, 0.2336, 0.9991], ["Ga", 0.7379, 0.0157, 0.002], ["Ga", 0.4972, 0.7487, 0.9998], ["Ga", 0.7081, 0.5393, 0.9988], ["O", 0.6688, 0.1938, 0.692], ["O", 0.787, 0.206, 0.6224], ["O", 0.1299, 0.9405, 0.5426], ["O", 0.5828, 0.4051, 0.5624], ["Y", 0.0462, 0.3387, 0.8903], ["O", 0.229, 0.0917, 0.6041], ["Y", 0.1706, 0.513, 0.5357], ["O", 0.63, 0.6702, 0.9766], ["O", 0.5431, 0.9145, 0.7313], ["O", 0.1407, 0.6236, 0.9733], ["Al", 0.2759, 0.4435, 0.8478], ["O", 0.8511, 0.1565, 0.7397], ["O", 0.1934, 0.2152, 0.8797], ["O", 0.3911, 0.1469, 0.5184], ["Y", 0.7796, 0.5191, 0.8351], ["Y", 0.0123, 0.8018, 0.5009], ["Y", 0.4841, 0.4785, 0.7049], ["O", 0.1633, 0.7502, 0.8737], ["Y", 0.5281, 0.2792, 0.8148], ["O", 0.6985, 0.0229, 0.5687], ["O", 0.9308, 0.7274, 0.9504], ["O", 0.1649, 0.1524, 0.9736], ["Al", 0.0583, 0.3126, 0.7013], ["O", 0.2895, 0.8543, 0.7328], ["O", 0.9701, 0.2228, 0.8396], ["Y", 0.4128, 0.3356, 0.523], ["O", 0.5798, 0.8636, 0.6428], ["Y", 0.3508, 0.1858, 0.9138], ["O", 0.7773, 0.0457, 0.8422], ["O", 0.9358, 0.4745, 0.4994], ["O", 0.6, 0.4989, 0.8525], ["O", 0.4692, 0.0965, 0.6117], ["Al", 0.819, 0.198, 0.8424], ["O", 0.9211, 0.6832, 0.7115], ["O", 0.2964, 0.8878, 0.6481], ["O", 0.5334, 0.6485, 0.7395], ["O", 0.6516, 0.5896, 0.4739], ["Y", 0.416, 0.9912, 0.7746], ["O", 0.3554, 0.5061, 0.9565], ["O", 0.9251, 0.4815, 0.8762], ["O", 0.4249, 0.5353, 0.5019], ["Y", 0.4342, 0.8855, 0.8933], ["Y", 0.9721, 0.3099, 0.6098], ["O", 0.845, 0.5101, 0.767], ["O", 0.6896, 0.4697, 0.694], ["Y", 0.7503, 0.7652, 0.9305], ["O", 0.3011, 0.6473, 0.5685], ["O", 0.0534, 0.6904, 0.5535], ["O", 0.101, 0.6496, 0.7679], ["O", 0.5378, 0.631, 0.6498], ["Al", 0.0911, 0.0423, 0.5834], ["Y", 0.6473, 0.0424, 0.6341], ["Y", 0.9836, 0.0159, 0.7512], ["O", 0.9667, 0.307, 0.9533], ["O", 0.4775, 0.3848, 0.6437], ["O", 0.2405, 0.3575, 0.4925], ["O", 0.4675, 0.9141, 0.4875], ["Y", 0.9399, 0.6077, 0.5992], ["Y", 0.5116, 0.4699, 0.9145], ["O", 0.1142, 0.2074, 0.7392], ["O", 0.3303, 0.5547, 0.8112], ["O", 0.838, 0.7432, 0.4967], ["O", 0.0602, 0.458, 0.7224], ["Y", 0.3145, 0.268, 0.6334], ["Y", 0.4553, 0.7753, 0.6942], ["Al", 0.6293, 0.7323, 0.6186], ["Y", 0.1792, 0.7927, 0.5905], ["Al", 0.8229, 0.1692, 0.6793], ["O", 0.1791, 0.4976, 0.8877], ["O", 0.4078, 0.7867, 0.9548], ["O", 0.4877, 0.2917, 0.9474], ["Al", 0.3515, 0.9954, 0.6101], ["O", 0.2548, 0.7988, 0.4909], ["O", 0.7023, 0.4676, 0.9459], ["O", 0.3173, 0.3463, 0.7153], ["O", 0.0609, 0.4637, 0.5864], ["O", 0.6561, 0.1444, 0.9767], ["Al", 0.2339, 0.9564, 0.6943], ["O", 0.4421, 0.6558, 0.8844], ["O", 0.9134, 0.2985, 0.6811], ["O", 0.1841, 0.3712, 0.8109], ["O", 0.3726, 0.911, 0.5638], ["O", 0.3845, 0.8499, 0.8236], ["O", 0.8297, 0.9072, 0.7652], ["Al", 0.9747, 0.5713, 0.7452], ["Y", 0.454, 0.5338, 0.5943], ["Y", 0.2315, 0.4843, 0.7571], ["O", 0.7633, 0.2265, 0.8946], ["O", 0.3173, 0.389, 0.5774], ["O", 0.8481, 0.7172, 0.8691], ["Y", 0.7535, 0.4557, 0.5235], ["O", 0.3053, 0.0909, 0.7], ["Y", 0.1503, 0.715, 0.7024], ["O", 0.1434, 0.1127, 0.4662], ["O", 0.762, 0.9448, 0.9507], ["O", 0.5559, 0.3821, 0.7605], ["O", 0.3081, 0.6086, 0.7047], ["Y", 0.1985, 0.799, 0.8104], ["O", 0.5673, 0.106, 0.7867], ["O", 0.7872, 0.7265, 0.6254], ["O", 0.9972, 0.1573, 0.5691], ["O", 0.3292, 0.1681, 0.7839], ["O", 0.9301, 0.9864, 0.4912], ["O", 0.0685, 0.7074, 0.6406], ["O", 0.5633, 0.6939, 0.5698], ["Y", 0.6739, 0.3672, 0.6305], ["Y", 0.6697, 0.0549, 0.9012], ["Y", 0.7773, 0.2965, 0.9546], ["O", 0.1185, 0.9759, 0.7988], ["Y", 0.285, 0.6564, 0.9215], ["O", 0.1097, 0.6266, 0.468], ["Y", 0.0127, 0.6418, 0.8958], ["O", 0.6963, 0.684, 0.8003], ["O", 0.0818, 0.9178, 0.7013], ["O", 0.7356, 0.3032, 0.8132], ["Y", 0.9195, 0.848, 0.6589], ["Y", 0.7682, 0.8484, 0.828], ["O", 0.3997, 0.3591, 0.8666], ["O", 0.8181, 0.4499, 0.5912], ["Y", 0.4264, 0.7369, 0.5233], ["O", 0.8166, 0.009, 0.6754], ["Al", 0.2744, 0.208, 0.734], ["Y", 0.1494, 0.1762, 0.8169], ["Y", 0.8393, 0.1047, 0.5345], ["Y", 0.7255, 0.6416, 0.7317], ["Y", 0.5026, 0.6421, 0.8186], ["Y", 0.2734, 0.9946, 0.5018], ["O", 0.0246, 0.9326, 0.6133], ["O", 0.7708, 0.2685, 0.5037], ["O", 0.1313, 0.2929, 0.6531], ["O", 0.6256, 0.0978, 0.474], ["O", 0.4868, 0.0773, 0.8815], ["Y", 0.5304, 0.0327, 0.5379], ["O", 0.3225, 0.0022, 0.9374], ["Y", 0.6907, 0.034, 0.7431], ["Y", 0.7428, 0.336, 0.743], ["O", 0.6329, 0.8616, 0.8824]]}, "definitions": "The barrier for holes is the channel's valence edge less the insulator's, and that for electrons is the insulator's conduction edge less the channel's. By our own rule, the glass's valence edge passes over one filled level for every 20 anions, which in oxides usually puts it 0.2 to 0.7 eV under the highest, and with nitrogen can put it further. Its conduction edge passes over up to as many empty levels that are spread over fewer than ten atoms.", "run_times": ["r²SCAN and HSE06 on the channel's crystal in our DFT code (8 atoms): 46 s on 16 vCPUs (Intel Xeon).", "melt, quench and vibrations of the glass with PET-MAD, 6 runs (100 atoms): 1,628 to 1,835 s each on 4 vCPUs (AMD EPYC, Intel Xeon).", "r²SCAN relaxation of the glass in our DFT code, 6 runs (100 atoms): 88 to 340 s each on 16 vCPUs (AMD EPYC, Intel Xeon).", "levels of the glass in our DFT code, once with HSE06 and twice with dielectric-dependent PBE0, 6 runs (100 atoms): 212 to 380 s each on 16 vCPUs (AMD EPYC, Intel Xeon).", "melt and quench of the insulator on the channel with PET-MAD, 10 runs (225 atoms): 539 to 1,290 s each on 16 vCPUs (AMD EPYC, Intel Xeon).", "r²SCAN relaxation of the stack in our DFT code, 10 runs (225 atoms): 206 to 502 s each on 16 vCPUs (AMD EPYC, Intel Xeon)."]}